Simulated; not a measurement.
{"formula": "Ag7SbTe6", "space_group": "R3", "property": "relaxed structure and formation energy", "method": {"name": "r²SCAN+rVV10", "program": "dft"}, "notes": ["A learned potential took the relaxation's first steps, and DFT finished it. No distortion of lower symmetry was looked for, except any that an order of spins or orbitals brings, so the crystal may be unstable against one.", "The values with spin–orbit coupling rest on a further run, with no atom moved. All the others leave it out.", "The hull is built from a list of measured and predicted phases of these elements, in the same method. Most of those were relaxed by a learned potential and then loosely by DFT, which in a few left the potential's cell as it was.", "In our tests the cohesive energies of 22 transition metals missed by 0.4 eV per atom on average, and a compound carries its elements' errors in proportion.", "The states at the Fermi level are averaged over about 0.1 eV.", "A label such as Ag1 counts that element's sites, in the structure's order.", "The formation energy is relative to fcc Ag, rhombohedral Sb and trigonal Te.", "Our list of phases has no other structure of this formula, so none was compared."], "structure": {"cell": {"a": 7.488, "c": 22.611}, "sites": [["Ag", "3a", 0, 0, 0], ["Ag", "9b", 0.0041, 0.3111, 0.531], ["Ag", "9b", 0.0158, 0.6919, 0.8009], ["Sb", "3a", 0, 0, 0.6653], ["Te", "9b", -0.0044, 0.6546, 0.5937], ["Te", "9b", -0.0031, 0.3425, 0.7386]], "relaxed_in": "r²SCAN+rVV10", "before_relaxation": {"source": "a calculated one from the Alexandria database", "space_group": "R3", "cell": {"a": 7.652, "c": 22.726}, "sites": [["Ag", "3a", 0, 0, 0], ["Ag", "9b", 0.0008, 0.3146, 0.5325], ["Ag", "9b", 0.0092, 0.6866, 0.8], ["Sb", "3a", 0, 0, 0.6658], ["Te", "9b", 0.0015, 0.6623, 0.5934], ["Te", "9b", 0.0038, 0.3434, 0.7395]]}}, "values": {"formation_energy_eV_per_atom": -0.026, "energy_above_hull_meV_per_atom": 59, "cohesive_energy_eV_per_atom": 2.88, "band_gap_eV": 0.0, "states_at_fermi_level_per_eV_per_atom": 0.52, "unenhanced_sommerfeld_coefficient_mJ_per_K2_per_mol_of_atoms": 1.23, "density_g_per_cm3": 7.45, "volume_Å3_per_atom": 26.14, "magnetic_order": "none", "formation_energy_with_spin_orbit_eV_per_atom": -0.024, "band_gap_with_spin_orbit_eV": 0.0, "states_at_fermi_level_with_spin_orbit_per_eV_per_atom": 0.5, "dimensions_of_bonding": 3, "is_polar": true, "nearest_neighbours_Å": {"Ag–Te": 2.79, "Ag–Ag": 2.82, "Sb–Te": 3.04}, "neighbours": {"Ag1": "6 Te (3 at 2.96 and 3 at 2.98 Å) [AgTe₆ octahedron, angles 85 to 93°]", "Ag2": "3 Ag (1 at 2.82, 1 at 2.90 and 1 at 2.95 Å) and 4 Te (2 at 2.83, 1 at 2.85 and 1 at 2.96 Å) [AgTe₄, with angles of 93 to 123°]", "Ag3": "4 Te at 2.79 to 2.92 Å and 3 Ag (1 at 2.82, 1 at 2.90 and 1 at 2.95 Å) [AgTe₄, with angles of 93 to 122°]", "Sb": "6 Te (3 at 3.04 and 3 at 3.06 Å) [SbTe₆ octahedron, angles 85 to 94°]", "Te1": "5 Ag at 2.83 to 2.98 Å and 1 Sb at 3.04 Å", "Te2": "5 Ag at 2.79 to 2.96 Å and 1 Sb at 3.06 Å"}, "shortest_distances_of_other_pairs_Å": {"Ag–Sb": 3.82}, "lowest_mixture_of_other_formulas": [{"formula": "Ag2Te", "space_group": "P2_1/c", "share_of_atoms": 0.732, "formation_energy_eV_per_atom": -0.081, "structure_is_from": "the Materials Project"}, {"formula": "AgSb6Te10", "space_group": "R-3m", "share_of_atoms": 0.202, "formation_energy_eV_per_atom": -0.124, "structure_is_by_analogy": true}, {"formula": "Te", "share_of_atoms": 0.066}], "energy_above_that_mixture_meV_per_atom": 59}, "notes_on_the_results": {"notes": ["Through its 6 Te, Ag1 shares edges with 6 Ag and 3 Sb, and corners with 12 Ag (Ag–Te–Ag 121 to 173°). Through their 4 Te, Ag2 and Ag3 each share edges with 4 Ag and 1 Sb, and corners with 8 Ag (Ag–Te–Ag 90 to 173°) and 2 Sb. Through its 6 Te, Sb shares edges with 9 Ag, and corners with 12 Ag.", "No lower state came from starting with parallel spins.", "Its Fermi level lies about 0.3 eV below a gap of about 1.0 eV, with 2 holes between them for every 14 atoms."], "on_the_method": {"known_error": "On compounds with a large volume per atom in our tests, it missed measured formation enthalpies by 0.06 eV per atom and volumes by 1.7% on average. Its competing phases and elements may have used any of our builds. Put on one zero, their energies agreed within 0.13 meV per atom in nine of ten, but about one magnetic run in fifty ended in another state."}}, "run_times": {"relaxation_and_ground_state": ["The learned potential PET-MAD, first guess at the structure, which DFT may not use (14 atoms): 17 s on 4 vCPUs (AMD EPYC).", "r²SCAN+rVV10 single point (14 atoms, 25 k-points, spin-polarised): 26 s on 4 vCPUs (AMD EPYC).", "r²SCAN+rVV10 single point, 4 runs (14 atoms): from 8 s (100 k-points, light settings) to 19 s (245 k-points) on 16 vCPUs (AMD EPYC), summing to 53 s.", "r²SCAN+rVV10 relaxation (14 atoms, 100 k-points, 7 steps): 24 s on 16 vCPUs (AMD EPYC).", "r²SCAN+rVV10 single point with band energies (14 atoms, 162 k-points, bands at 138 k-points): 41 s on 16 vCPUs (AMD EPYC).", "r²SCAN+rVV10 single point with density of states (14 atoms, 4×4×4 k-mesh, 8×8×8 k-mesh for the density of states): 22 s on 16 vCPUs (AMD EPYC).", "r²SCAN+rVV10+SOC single point with density of states (14 atoms, 4×4×4 k-mesh, 8×8×8 k-mesh for the density of states): 78 s on 16 vCPUs (AMD EPYC).", "Together these used 61 vCPU-minutes."]}}